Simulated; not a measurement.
{"formula": "Rb2Hg2CdSe4", "space_group": "C2/m", "property": "Bader charges", "method": {"name": "r²SCAN+rVV10, with Bader's analysis of the density", "program": "our DFT code", "known_error": "In our tests on over 100 crystals, our DFT code's and VASP's mean charges of an element differed by 0.01 e in the median, and by about 0.3 e at most, in perchlorates, where our DFT code's match a calculation with all the electrons."}, "notes": ["Sites are numbered by element in the order of the structure's list, and are given only where an element's atoms differ by 0.05 e or more.", "A Bader charge is not an oxidation state: in a salt it's usually smaller, and in an alloy it also counts how the atoms share the space.", "Our own script averages the atoms' charges, and gives any maximum of the density on a bond between two like atoms of a non-metal or metalloid to those atoms.", "The values leave out spin–orbit coupling.", "The remaining notes are on the crystal's structure and ground state.", "Without spin–orbit coupling, a narrow gap in r²SCAN+rVV10 of a compound of Sb, Te, Hg or Tl can be too wide as well as too narrow."], "values": {"mean_charges_e": {"Rb": 0.8, "Hg": 0.36, "Cd": 0.86, "Se": -0.8}, "charges_of_unlike_sites_e": {"Se1": -0.75, "Se2": -0.84}, "mean_basin_volumes_Å3": {"Rb": 28.0, "Hg": 24.4, "Cd": 19.6, "Se": 34.6}}, "structure": {"cell": {"a": 16.949, "b": 4.168, "c": 7.798, "beta": 107.35}, "sites": [["Rb", "4i", 0.1238, 0, 0.549], ["Hg", "4i", 0.3358, 0, 1.0041], ["Cd", "2a", 0, 0, 0], ["Se", "4i", 0.2178, 0, 0.2104], ["Se", "4i", 0.4854, 0, 0.2281]], "relaxed_in": "r²SCAN+rVV10", "starting_structure": "a calculated one from the Alexandria database"}, "ground_state": {"method": "r²SCAN+rVV10", "program": "our DFT code", "energy_above_hull_meV_per_atom": 44, "magnetic_order": "none"}, "run_times": {"this_property": ["Our DFT code, r²SCAN+rVV10 single point with Bader charges (9 atoms, 160 k-points): 44 s on 4 vCPUs (Intel Xeon)."]}}